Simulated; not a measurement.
{"formula": "CdTe", "space_group": "P6_422", "property": "point defect", "of": {"defect": "Cd on Te's site"}, "method": {"name": "HSE06 supercell at one k-point, with the atoms held where r²SCAN+rVV10 left them after a search in PBEsol, and corrected for its size", "program": "VASP 6.6.1, with our DFT code for the band gap and the permittivities, and pydefect 0.10.1 for the correction"}, "notes": ["Charges from +2 to −4 were calculated, in a supercell of 54 atoms whose images lie 13.0 Å apart. There, at one mean-value k-point, away from Γ, VASP relaxed 24 defect structures with PBEsol, and then, with r²SCAN+rVV10, the best at each charge that the defect held. A relaxation stops, often at its first step in the second functional, once it is predicted to gain under 4 meV more in the first or 8 meV in the second, and that gain is counted. One that runs out of steps may have up to 50 meV left. The size correction (after Kumagai and Oba) uses a static permittivity of 17.2 to 17.9 by axis.", "Only the nearest neighbours are listed, so longer bonds may be left out.", "The remaining notes are on the crystal's structure and ground state.", "A real form can lie above another if it is made at high pressure or temperature. DFT can also misrank two forms, as r²SCAN puts rutile above anatase, and hcp Co above bcc.", "Without spin–orbit coupling, a narrow gap in r²SCAN+rVV10 of a compound of Sb, Te, Hg or Tl can be too wide as well as too narrow."], "caution": "Some of these results are doubtful; see the notes after them.", "values": {"host_band_gap_eV": 0.92, "stable_charges": [2, 0], "further_charges_may_be_stable": true, "transition_levels": [{"charges": "+2/0", "above_valence_band_eV": 0.79, "below_conduction_band_eV": 0.13}]}, "structure": {"cell": {"a": 4.526, "c": 10.426}, "sites": [["Cd", "3c", 0.5, 0, 0], ["Te", "3d", 0.5, 0, 0.5]], "relaxed_in": "r²SCAN+rVV10", "starting_structure": "a calculated one from the Materials Project"}, "ground_state": {"method": "r²SCAN+rVV10", "program": "our DFT code", "energy_above_hull_meV_per_atom": 72, "magnetic_order": "none"}, "notes_on_the_results": {"notes": ["From another starting structure this defect rearranged the whole cell, so a lower form exists, its energies are upper limits, and its levels may be wrong.", "VASP then ran HSE06 on four of the defect's structures and on the perfect cell, with the atoms held. Those are the states that were stable in r²SCAN or might become so, and the hybrid hasn't tested any other charge. The valence-band top is the perfect cell's highest level, moved by r²SCAN's step from its k-point to the true top, and the gap of 0.9 eV is HSE06's by our DFT code. These values leave out spin–orbit coupling, which narrows the ground state's gap by 0.09 eV.", "As the Fermi level rises through the gap, the defect's charge goes from +2 to 0. (+2/0) lies 0.79 eV above the valence-band top and 0.13 eV below the conduction-band bottom. It takes more than one electron at once, but there the charge +1 lies 0.06 eV higher, so near that a negative U isn't shown. No negative state was found to be stable in the gap (though the crossing (0/−1) lies only 0.48 eV inside the conduction band).", "Counting from the valence-band top, the study from r²SCAN+rVV10's energies, in the same gap, has (+2/0) at 0.67 eV.", "At a charge of 0, it has 4 Cd at 2.84 Å, where Te had 4 Cd at 2.85 Å. At a charge of +2, it has 3 Cd at 2.97 to 3.59 Å and 2 Te at 3.49 to 3.61 Å, where Te had 4 Cd at 2.85 Å (of which 2 Cd are now 3.76 to 4.48 Å away), and lies 1.0 Å off the site, and 2 Cd atoms have moved 1.1 to 1.2 Å away from the defect's site.", "At a charge of −4 at least one starting structure didn't settle, or rearranged the whole cell, and is left out.", "The remaining notes are on the crystal's structure and ground state.", "The crystal's relaxation began in space group P3_121 with 6 atoms in the primitive cell, and ended within 0.03 Å of the higher symmetry of space group P6_422.", "The crystal lies 72 meV per atom above another structure of this formula, a measured one (COD 9008840) in space group F-43m."], "on_the_method": {"known_error": "This sort of defect wasn't checked systematically, but donors' levels deeper than 0.1 eV were 0.3 eV from measured ones on average, and anion vacancies' 0.5 eV."}}, "run_times": {"this_property": ["Our DFT code, r²SCAN single point, 2 runs (6 atoms): 9 s (75 k-points) and 12 s (243 k-points) on 4 vCPUs (AMD EPYC).", "Our DFT code, r²SCAN single point with band energies, 2 runs (6 atoms, 144 k-points): 11 s (bands at 6 k-points) and 19 s (bands at 70 k-points) on 4 vCPUs (AMD EPYC).", "Our DFT code, HSE06 single point with band energies (6 atoms, 72 k-points, bands at 1 k-point): 45 s on 16 vCPUs (AMD EPYC).", "Our DFT code, r²SCAN single point with band energies (6 atoms, 144 k-points, bands at 4 k-points): 11 s on 4 vCPUs (AMD EPYC).", "Our DFT code, r²SCAN DFPT Γ-point phonons, permittivity and Born charges with their ground state (6 atoms, 144 k-points, further k-points of its own for the field's response): 56 s on 16 vCPUs (AMD EPYC).", "pydefect, finite-size charge corrections, 29 runs: 2 to 3 s each on 4 vCPUs (AMD EPYC), summing to 70 s.", "Its runs, timed or not, include those on the perfect crystal, and the semilocal search for the defect's structures."]}}